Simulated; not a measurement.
{"material": "Al(111) on Ti-ended Ti₅Si₃(0001) (Mn₅Si₃ structure)", "family": "metal films on ceramics with which they would react", "design": {"metal": "Al(111)", "substrate": "Ti5Si3(0001):Ti"}, "interface": "Al(111) on Ti-ended Ti₅Si₃(0001) (Mn₅Si₃ structure)", "metal_structure": "fcc", "model": "A clean film on a clean face, at 0 K. It is strained to a common cell with at least six of its atoms to a layer, and never to a smaller one or a multiple of that, even where the two lattices match, so it usually meets the face at many different sites. The work of adhesion is the work to part them, or twice the metal's surface energy if that is less. The contact angle follows from it by the Young–Dupré equation.", "method": "r²SCAN+rVV10 with PAW at 450 eV, in the DFT code. The learned potential PET-MAD searched for the face's reconstruction and the film's placing, and DFT relaxed the lowest that it found, with the ceramic's lower half held and the film's outer layers rigid. There is no dipole correction. Each material's crystal and surface energy, and an insulator's band edges, were calculated once beforehand, and aren't among this design's timed runs.", "check_against_measurements": {"summary": "This method failed its check. On 45 pairs that would react, changes in the work of adhesion were 1.3 J/m² from those of liquid drops, mostly read at second hand, where 0.45 was allowed and predicting none gives 0.94. Under half of the large changes had the right sign. The drops' works were divided by 0.78, for temperature. A real drop lies on the products of its reaction, while this film lies on the unreacted crystal. The angle was not scored, and the height and any barrier are unchecked.", "properties": {}}, "warnings": ["This face's ending names its highest atoms, or an ionic crystal's highest cation, which needn't make up its whole outer plane."], "work_of_adhesion_J_per_m2": 2.06, "work_to_part_J_per_m2": 2.86, "work_to_part_before_sides_relax_J_per_m2": 4.28, "work_to_part_by_PET_MAD_J_per_m2": 2.72, "given_back_as_sides_relax_J_per_m2": {"film": 1.2, "ceramic": 0.22}, "contact_angle_degrees": 0, "metal_surface_energy_J_per_m2": 1.03, "ceramic_surface_energy_mean_of_both_faces_J_per_m2": 2.35, "first_layer_above_highest_ceramic_atom_angstrom": 1.3, "first_layer_to_nearest_ceramic_atom": {"Al–Ti": {"least_angstrom": 2.53, "mean_angstrom": 2.73, "film_atoms": 7, "film_atoms_near_the_least": 7, "near_means_within_angstrom": 0.35}, "Al–Si": {"least_angstrom": 2.56, "mean_angstrom": 3.16, "film_atoms": 7, "film_atoms_near_the_least": 3, "near_means_within_angstrom": 0.35}}, "in_the_top_angstrom_of_a_cell_of_the_bare_face": "2 Ti", "area_angstrom2": 47.8, "film_principal_strains": [-0.0042, -0.0042], "angle_as_laid_between_film_shortest_in_plane_bond_and_face_shortest_repeat_degrees": 19.1, "k_mesh": [4, 4, 1], "crystals": ["Ti₅Si₃ is indexed in P63/mcm, with a = 7.432 Å, c = 5.100 Å, as DFT relaxed it. It started from the Crystallography Open Database's entry 1541130, which PET-MAD relaxed first."], "structure_relaxed_by_PET_MAD": {"cell_angstrom": [[-3.716, 6.436, 0.0], [-7.432, 0.0, 0.0], [0.0, 0.0, 28.812]], "elements": ["Ti", "Ti", "Ti", "Si", "Si", "Si", "Ti", "Ti", "Ti", "Ti", "Ti", "Si", "Si", "Si", "Ti", "Ti", "Ti", "Ti", "Ti", "Si", "Si", "Si", "Ti", "Ti", "Ti", "Ti", "Ti", "Si", "Si", "Si", "Ti", "Ti", "Al", "Al", "Al", "Al", "Al", "Al", "Al", "Al", "Al", "Al", "Al", "Al", "Al", "Al", "Al", "Al", "Al", "Al", "Al", "Al", "Al", "Al", "Al", "Al", "Al", "Al", "Al", "Al"], "positions_angstrom": [[-5.559, 0.001, 5.673], [-4.653, 4.814, 5.672], [-8.368, 1.624, 5.672], [-2.872, 0.001, 5.5], [-5.994, 2.489, 5.5], [-9.71, 3.949, 5.503], [-3.716, 2.146, 6.614], [-7.43, 4.292, 6.614], [-1.835, 0.001, 8.087], [-6.514, 1.591, 8.088], [-10.229, 4.846, 8.089], [-4.486, 0.0, 8.052], [-5.188, 3.886, 8.053], [-8.904, 2.551, 8.052], [-7.432, 4.291, 9.327], [-3.716, 2.145, 9.327], [-5.578, -0.002, 10.618], [-4.64, 4.83, 10.617], [-0.925, 1.601, 10.603], [-2.921, 0.0, 10.632], [-5.97, 2.53, 10.632], [-2.253, 3.9, 10.642], [-3.721, 2.142, 11.924], [-7.427, 4.294, 11.92], [-1.85, -0.009, 13.182], [-6.499, 1.602, 13.183], [-2.783, 4.824, 13.201], [-8.191, 6.443, 13.124], [-5.189, 3.874, 13.122], [-1.47, 2.537, 13.078], [-7.482, 4.261, 14.544], [-3.659, 2.181, 14.594], [-9.395, 6.417, 15.412], [-7.372, 4.283, 17.087], [-9.61, 8.955, 15.923], [-6.67, 6.479, 15.92], [-12.043, 4.926, 15.414], [-13.444, 10.315, 16.086], [-12.002, 7.954, 15.414], [-10.193, 7.672, 18.337], [-8.007, 6.077, 18.802], [-5.58, 3.789, 18.816], [-7.443, 8.529, 17.535], [-12.76, 6.602, 18.367], [-10.566, 4.935, 18.489], [-12.447, 9.318, 18.779], [-10.612, 9.171, 21.008], [-8.488, 7.332, 21.008], [-6.365, 5.493, 21.008], [-4.242, 3.654, 21.008], [-13.266, 8.252, 21.008], [-11.142, 6.413, 21.008], [-9.019, 4.574, 21.008], [-9.55, 6.106, 23.312], [-7.426, 4.267, 23.312], [-9.019, 8.865, 23.312], [-6.896, 7.026, 23.312], [-12.204, 5.187, 23.312], [-13.797, 9.784, 23.312], [-11.673, 7.945, 23.312]]}, "structure_relaxed_by_DFT": {"cell_angstrom": [[-3.716, 6.436, 0.0], [-7.432, 0.0, 0.0], [0.0, 0.0, 28.812]], "elements": ["Ti", "Ti", "Ti", "Si", "Si", "Si", "Ti", "Ti", "Ti", "Ti", "Ti", "Si", "Si", "Si", "Ti", "Ti", "Ti", "Ti", "Ti", "Si", "Si", "Si", "Ti", "Ti", "Ti", "Ti", "Ti", "Si", "Si", "Si", "Ti", "Ti", "Al", "Al", "Al", "Al", "Al", "Al", "Al", "Al", "Al", "Al", "Al", "Al", "Al", "Al", "Al", "Al", "Al", "Al", "Al", "Al", "Al", "Al", "Al", "Al", "Al", "Al", "Al", "Al"], "positions_angstrom": [[-5.559, 0.001, 5.673], [-4.653, 4.814, 5.672], [-8.368, 1.624, 5.672], [-2.872, 0.001, 5.5], [-5.994, 2.489, 5.5], [-9.71, 3.949, 5.503], [-3.716, 2.146, 6.614], [-7.43, 4.292, 6.614], [-1.835, 0.001, 8.087], [-6.514, 1.591, 8.088], [-10.229, 4.846, 8.089], [-4.486, 0.0, 8.052], [-5.188, 3.886, 8.053], [-8.904, 2.551, 8.052], [-7.432, 4.291, 9.327], [-3.716, 2.145, 9.327], [-5.58, 0.001, 10.595], [-4.634, 4.838, 10.592], [-0.918, 1.6, 10.58], [-2.927, 0.004, 10.62], [-5.961, 2.54, 10.621], [-2.246, 3.895, 10.631], [-3.716, 2.145, 11.916], [-7.422, 4.298, 11.906], [-1.846, -0.001, 13.108], [-6.489, 1.613, 13.107], [-2.776, 4.825, 13.12], [-8.185, 6.444, 13.114], [-5.179, 3.883, 13.106], [-1.466, 2.544, 13.066], [-7.46, 4.26, 14.497], [-3.664, 2.18, 14.582], [-9.39, 6.41, 15.371], [-7.367, 4.301, 17.024], [-9.607, 8.916, 15.98], [-6.618, 6.504, 15.951], [-12.036, 4.934, 15.369], [-13.462, 10.336, 16.09], [-11.985, 7.969, 15.357], [-10.152, 7.599, 18.383], [-7.996, 6.02, 18.788], [-5.641, 3.774, 18.785], [-7.419, 8.538, 17.596], [-12.747, 6.645, 18.444], [-10.623, 4.885, 18.526], [-12.376, 9.356, 18.762], [-10.62, 9.177, 20.968], [-8.497, 7.338, 20.968], [-6.373, 5.499, 20.968], [-4.25, 3.66, 20.968], [-13.274, 8.258, 20.968], [-11.151, 6.419, 20.968], [-9.028, 4.58, 20.968], [-9.558, 6.112, 23.271], [-7.435, 4.273, 23.271], [-9.027, 8.871, 23.271], [-6.904, 7.032, 23.271], [-12.212, 5.193, 23.271], [-13.805, 9.79, 23.271], [-11.682, 7.951, 23.271]]}, "work_of_adhesion_is_capped": "The calculated work to part is larger than the metal's own work of cohesion, so the work of adhesion is the latter. The work to part is the interface's, and a margin of under about 0.1 J/m² doesn't settle which would break first.", "notes_on_the_results": {"warnings": ["By PET-MAD's energies of known phases, these two would react, by 0.13 eV an atom. This is their contact before any new phase has grown."]}, "run_times": ["search of a film's placings with PET-MAD (60 atoms): 94 s on 16 vCPUs (AMD EPYC).", "r²SCAN+rVV10 relaxation of a slab, 5 runs (28 to 60 atoms): 22 to 160 s each on 16 vCPUs (AMD EPYC)."]}